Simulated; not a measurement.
{"material": "amorphous Hf₀.₇B₀.₃O₁.₈₅ on monolayer WSe₂", "family": "amorphous insulators on monolayer channels", "design": {"channel": "WSe2", "host": "Hf", "guest": "B", "share": 0.3, "nitrogen": 0}, "what": "one periodic stack of amorphous Hf₀.₇B₀.₃O₁.₈₅ and monolayer WSe₂, with two interfaces", "formula": "Hf32W12B14H8O89Se24", "method": "A stack is periodic, with one perfect trigonal prismatic sheet of 12 formula units between the two faces of a film of the insulator. The film was melted and quenched alone by the learned potential PET-MAD, with every mass set to 25 u, and four hydrogens on each face, which extra anions balance (two H₂O in an oxide). Restraints kept it within 21 Å, the anions apart, and each hydrogen on an anion near its face. That potential, with D3's dispersion, laid the sheet on the film and set the stack's height. Then r²SCAN+rVV10 relaxed its atoms for up to about eight steps at Γ, and r²SCAN at one other k-point lined up the sheet and the film's middle by the potentials at their atoms. The insulator's edges are medians over 6 cells of the glass alone, which PET-MAD quenched and r²SCAN relaxed. They are from PBE0 with 1/ε∞ of exact exchange, in one snapshot of PET-MAD's zero-point and 300 K vibrations. The sheet is cut from the 2H crystal, as r²SCAN+rVV10 relaxes that. Its edges are the free sheet's in HSE06, each moved as spin–orbit coupling moves r²SCAN's. The code is our DFT code, but for the crystal, the spin–orbit shifts and the glass's ε∞, which are VASP's.", "check_against_measurements": {"summary": "This method failed its check, against 20 barriers for holes by photoemission on MoS₂ and WS₂ of one or more layers. A change of insulator was 1.31 eV off (root mean square), where 0.5 was allowed and predicting no change gives 1.28. The values were 1.0 eV off, and the worst, one each of TiO₂ and ZnO, 2.5 eV. Three changes of channel on silica were 0.95 eV off, against 0.57. Six conduction edges by internal photoemission were from 0.4 eV too low to 1.4 eV too high. These figures are from before hydrogen was tethered to the anions in the melt. The channel's gap, which the barrier for electrons subtracts, is unchecked, as are the density, the permittivity and the bonds.", "properties": {}}, "caveats": ["The barriers rest on the dipoles of the film's faces, which the potential and the assumed amount of hydrogen set, and the standard errors leave that out. The potential feels no long-range field, and nothing keeps a film unpolarised. So a stack's barriers are for the film's middle, between faces whose own can differ by 2 eV. An insulator that is grown on a sheet may meet it quite differently, and its screening of the sheet's gap isn't included.", "A stack has a gap if r²SCAN gives it over 0.3 eV at its one k-point. The others are averaged in, and the mean is unsound if they are the majority.", "By our own rule, a cell is partly crystallised if its cations' strongest Bragg peak is over half a perfect crystal's. Glassy ones have 0.15 to 0.4 of it, and some lie between.", "The hybrid's gaps of these glasses can miss those of real films by about 2 eV either way. Silica's is 9.9 eV against a measured 8.9 (Afanas'ev and Stesmans, 2000).", "The quick quench leaves defects in some films, such as molecules of water, or silicon with under four anions."], "this_stack": {"electron_barrier_ev": 1.807, "hole_barrier_ev": 3.245, "r2scan_gap_at_one_k_point_ev": 2.302}, "mean_of_all_stacks": {"electron_barrier_ev": 1.556, "hole_barrier_ev": 3.497, "percent_with_a_gap": 100.0}, "partly_crystallised": false, "strongest_bragg_peak_of_the_cations": 0.207, "closest_pair_across_without_hydrogen": {"atoms": "Se–O", "angstrom": 3.14}, "hydrogens_on_no_anion": 0, "quench_ps": 14.1, "structure_from_learned_potential": {"lattice_angstrom": [[11.424, 0.0, 0.0], [-5.712, 9.894, 0.0], [0.0, 0.0, 26.963]], "sites_fractional": [["W", 0.1638, 0.6665, 0.0667], ["Se", 0.8315, 0.3348, 0.0045], ["Se", 0.8315, 0.3335, 0.1276], ["W", 0.3309, 0.0011, 0.0662], ["Se", 0.9975, 0.667, 0.0053], ["Se", 0.9977, 0.6675, 0.1284], ["W", 0.1635, 0.167, 0.0657], ["Se", 0.8318, 0.8342, 0.0046], ["Se", 0.8314, 0.8344, 0.1282], ["W", 0.3312, 0.5019, 0.0656], ["Se", 0.9973, 0.167, 0.004], ["Se", 0.9982, 0.1677, 0.1278], ["W", 0.4998, 0.8343, 0.0665], ["Se", 0.1642, 0.5015, 0.0043], ["Se", 0.1646, 0.5001, 0.1279], ["W", 0.4986, 0.3348, 0.0657], ["Se", 0.1641, 0.9997, 0.0046], ["Se", 0.1648, 0.0017, 0.1278], ["W", 0.6649, 0.6676, 0.0664], ["Se", 0.3314, 0.3342, 0.0041], ["Se", 0.3306, 0.3348, 0.1263], ["W", 0.8314, 0.0009, 0.0663], ["Se", 0.4993, 0.6683, 0.0044], ["Se", 0.4977, 0.6668, 0.128], ["W", 0.6651, 0.1673, 0.066], ["Se", 0.3324, 0.8337, 0.0058], ["Se", 0.3316, 0.8345, 0.1279], ["W", 0.8309, 0.5007, 0.0667], ["Se", 0.4979, 0.1671, 0.0044], ["Se", 0.4976, 0.1678, 0.1271], ["W", 0.9976, 0.8341, 0.0665], ["Se", 0.6658, 0.5016, 0.0045], ["Se", 0.6634, 0.4999, 0.1281], ["W", 0.9981, 0.334, 0.0659], ["Se", 0.6652, 0.0006, 0.0044], ["Se", 0.6653, 0.0016, 0.1281], ["O", 0.0832, 0.8574, 0.6198], ["Hf", 0.0706, 0.7685, 0.321], ["O", 0.0673, 0.2834, 0.5077], ["O", 0.5691, 0.948, 0.7864], ["Hf", 0.5133, 0.6511, 0.4883], ["O", 0.1878, 0.5657, 0.5693], ["Hf", 0.9847, 0.6431, 0.6246], ["O", 0.7344, 0.4508, 0.7137], ["O", 0.1303, 0.3208, 0.6903], ["Hf", 0.6263, 0.8125, 0.7384], ["O", 0.6592, 0.5413, 0.267], ["O", 0.0431, 0.6901, 0.5529], ["O", 0.8143, 0.2113, 0.6837], ["O", 0.8515, 0.4323, 0.4284], ["Hf", 0.5448, 0.7273, 0.6212], ["B", 0.3444, 0.6606, 0.3804], ["Hf", 0.6738, 0.4513, 0.4445], ["O", 0.3736, 0.244, 0.6646], ["O", 0.9701, 0.9594, 0.4427], ["Hf", 0.0533, 0.0561, 0.8064], ["O", 0.1241, 0.6427, 0.6666], ["Hf", 0.77, 0.7272, 0.2891], ["Hf", 0.9989, 0.3589, 0.4533], ["Hf", 0.7281, 0.0147, 0.3126], ["O", 0.6711, 0.6713, 0.7527], ["O", 0.5384, 0.5203, 0.4445], ["O", 0.7002, 0.0128, 0.5171], ["O", 0.0618, 0.8358, 0.4844], ["B", 0.7648, 0.2727, 0.2509], ["O", 0.2729, 0.8357, 0.7424], ["Hf", 0.2018, 0.2232, 0.5341], ["O", 0.3246, 0.5206, 0.5149], ["O", 0.6576, 0.2879, 0.232], ["Hf", 0.4759, 0.5432, 0.3725], ["Hf", 0.3798, 0.2326, 0.7408], ["Hf", 0.0389, 0.9236, 0.6827], ["B", 0.0315, 0.9388, 0.4805], ["B", 0.3094, 0.967, 0.7362], ["O", 0.0587, 0.7099, 0.3937], ["O", 0.399, 0.2741, 0.2336], ["O", 0.9423, 0.1732, 0.3243], ["O", 0.2654, 0.7193, 0.3809], ["O", 0.189, 0.3264, 0.5943], ["O", 0.7002, 0.4267, 0.3694], ["O", 0.754, 0.0071, 0.7307], ["Hf", 0.4394, 0.1478, 0.6138], ["O", 0.4311, 0.0747, 0.7511], ["O", 0.0955, 0.3461, 0.3872], ["O", 0.2405, 0.2244, 0.7906], ["O", 0.5853, 0.138, 0.5679], ["B", 0.8157, 0.423, 0.3779], ["O", 0.8461, 0.1882, 0.4385], ["Hf", 0.034, 0.3772, 0.5694], ["O", 0.8384, 0.1661, 0.5827], ["O", 0.3505, 0.9407, 0.5935], ["O", 0.5539, 0.3482, 0.7705], ["O", 0.3304, 0.952, 0.5007], ["O", 0.642, 0.9364, 0.5967], ["O", 0.3977, 0.638, 0.4229], ["Hf", 0.9616, 0.6198, 0.4845], ["O", 0.7787, 0.9509, 0.3766], ["B", 0.7391, 0.0389, 0.5654], ["O", 0.9505, 0.7568, 0.2558], ["Hf", 0.5299, 0.3481, 0.2871], ["B", 0.9421, 0.468, 0.297], ["O", 0.4678, 0.7238, 0.7974], ["Hf", 0.2828, 0.6844, 0.7025], ["O", 0.375, 0.6204, 0.3376], ["O", 0.9297, 0.022, 0.8616], ["O", 0.5132, 0.9062, 0.2991], ["O", 0.4995, 0.9424, 0.4626], ["O", 0.5291, 0.2785, 0.4712], ["O", 0.0103, 0.2137, 0.775], ["O", 0.7579, 0.5057, 0.5158], ["B", 0.302, 0.603, 0.5446], ["O", 0.2712, 0.1143, 0.5761], ["Hf", 0.6354, 0.1016, 0.7318], ["B", 0.6716, 0.3619, 0.7513], ["Hf", 0.4909, 0.9488, 0.5421], ["Hf", 0.9396, 0.1375, 0.7031], ["O", 0.8246, 0.6558, 0.4425], ["O", 0.3697, 0.4117, 0.7266], ["B", 0.0187, 0.2576, 0.3556], ["B", 0.1486, 0.6734, 0.4082], ["Hf", 0.1778, 0.8028, 0.8362], ["O", 0.6165, 0.3371, 0.6122], ["O", 0.9907, 0.0489, 0.6514], ["O", 0.4889, 0.8109, 0.6903], ["O", 0.6689, 0.8106, 0.4544], ["O", 0.3031, 0.2394, 0.4729], ["Hf", 0.4317, 0.0033, 0.3426], ["B", 0.3911, 0.9655, 0.4545], ["O", 0.2262, 0.0118, 0.7159], ["O", 0.7463, 0.1516, 0.2612], ["Hf", 0.6959, 0.004, 0.4345], ["O", 0.3582, 0.995, 0.4115], ["O", 0.2505, 0.9099, 0.3095], ["O", 0.4454, 0.354, 0.5393], ["O", 0.9205, 0.8078, 0.3428], ["O", 0.3507, 0.5905, 0.6487], ["O", 0.1166, 0.5915, 0.4492], ["O", 0.8934, 0.4082, 0.3434], ["B", 0.4283, 0.2898, 0.4928], ["O", 0.1338, 0.942, 0.8181], ["O", 0.5612, 0.1264, 0.6669], ["O", 0.4256, 0.3796, 0.3382], ["O", 0.7926, 0.606, 0.6171], ["O", 0.0398, 0.623, 0.8179], ["O", 0.6939, 0.7794, 0.668], ["Hf", 0.3256, 0.3994, 0.6518], ["Hf", 0.7382, 0.2503, 0.6227], ["O", 0.5076, 0.1788, 0.3155], ["O", 0.6209, 0.0447, 0.3725], ["Hf", 0.818, 0.8086, 0.4061], ["O", 0.3688, 0.8409, 0.839], ["Hf", 0.6355, 0.4956, 0.573], ["Hf", 0.7201, 0.6114, 0.6913], ["O", 0.5351, 0.5273, 0.6377], ["O", 0.0716, 0.0173, 0.5233], ["O", 0.4191, 0.7367, 0.5486], ["B", 0.4639, 0.8444, 0.8099], ["O", 0.883, 0.3949, 0.2554], ["O", 0.7111, 0.272, 0.7666], ["O", 0.7345, 0.8724, 0.2724], ["O", 0.9144, 0.4282, 0.6125], ["O", 0.9546, 0.4327, 0.5138], ["O", 0.662, 0.6739, 0.3554], ["O", 0.0446, 0.5954, 0.2942], ["O", 0.9655, 0.9787, 0.743], ["O", 0.9239, 0.7252, 0.6931], ["Hf", 0.1752, 0.912, 0.553], ["O", 0.6023, 0.6588, 0.5545], ["Hf", 0.1934, 0.3691, 0.7589], ["O", 0.1555, 0.804, 0.9076], ["O", 0.2321, 0.5581, 0.76], ["H", 0.4673, 0.8318, 0.2766], ["H", 0.5834, 0.1995, 0.2236], ["H", 0.9503, 0.7022, 0.2285], ["H", 0.3631, 0.3173, 0.2131], ["H", 0.2273, 0.8203, 0.9302], ["H", 0.3776, 0.643, 0.7949], ["H", 0.0127, 0.5639, 0.7898], ["H", 0.8665, 0.0538, 0.864]]}, "structure_after_r2scan": {"lattice_angstrom": [[11.424, 0.0, 0.0], [-5.712, 9.894, 0.0], [0.0, 0.0, 26.963]], "sites_fractional": [["W", 0.1172, 0.6301, 0.0715], ["Se", 0.7841, 0.2974, 0.0092], ["Se", 0.7854, 0.2968, 0.1321], ["W", 0.2838, 0.9643, 0.0715], ["Se", 0.9504, 0.6307, 0.0096], ["Se", 0.9503, 0.6297, 0.1333], ["W", 0.1166, 0.1297, 0.0711], ["Se", 0.7846, 0.7973, 0.0097], ["Se", 0.7839, 0.7972, 0.1335], ["W", 0.2839, 0.465, 0.0709], ["Se", 0.9504, 0.1298, 0.009], ["Se", 0.9509, 0.131, 0.1333], ["W", 0.4517, 0.7976, 0.0714], ["Se", 0.1178, 0.465, 0.0089], ["Se", 0.1173, 0.4636, 0.1333], ["W", 0.4516, 0.298, 0.0712], ["Se", 0.1171, 0.9633, 0.0092], ["Se", 0.1175, 0.9645, 0.1337], ["W", 0.6175, 0.6301, 0.0714], ["Se", 0.2841, 0.2974, 0.0093], ["Se", 0.2834, 0.2978, 0.1323], ["W", 0.784, 0.9641, 0.0715], ["Se", 0.4516, 0.6313, 0.0093], ["Se", 0.4509, 0.6305, 0.1333], ["W", 0.6171, 0.1297, 0.071], ["Se", 0.2843, 0.7976, 0.0099], ["Se", 0.2843, 0.7974, 0.1334], ["W", 0.7833, 0.4639, 0.0713], ["Se", 0.4505, 0.1305, 0.0094], ["Se", 0.4511, 0.1309, 0.1331], ["W", 0.9512, 0.7975, 0.0716], ["Se", 0.6176, 0.4642, 0.0091], ["Se", 0.6173, 0.4638, 0.1336], ["W", 0.9521, 0.2975, 0.0708], ["Se", 0.6177, 0.9636, 0.0092], ["Se", 0.6176, 0.9641, 0.1336], ["O", 0.1001, 0.8624, 0.6233], ["Hf", 0.074, 0.7776, 0.3116], ["O", 0.0738, 0.2932, 0.5035], ["O", 0.5748, 0.9589, 0.7853], ["Hf", 0.538, 0.671, 0.4905], ["O", 0.2013, 0.5757, 0.5633], ["Hf", 0.9928, 0.6498, 0.6301], ["O", 0.8265, 0.491, 0.7173], ["O", 0.1439, 0.3337, 0.6899], ["Hf", 0.646, 0.8209, 0.74], ["O", 0.6578, 0.5435, 0.2673], ["O", 0.04, 0.6943, 0.5563], ["O", 0.823, 0.2092, 0.6824], ["O", 0.8548, 0.4346, 0.4254], ["Hf", 0.5634, 0.7365, 0.6222], ["B", 0.3585, 0.6798, 0.386], ["Hf", 0.6818, 0.459, 0.4431], ["O", 0.3807, 0.2585, 0.658], ["O", 0.9985, 0.9608, 0.4364], ["Hf", 0.0954, 0.0819, 0.807], ["O", 0.1365, 0.6431, 0.6666], ["Hf", 0.7687, 0.731, 0.286], ["Hf", 0.0024, 0.3683, 0.4494], ["Hf", 0.7284, 0.0178, 0.3109], ["O", 0.7013, 0.6888, 0.7593], ["O", 0.5519, 0.5329, 0.447], ["O", 0.7129, 0.0162, 0.5161], ["O", 0.0847, 0.837, 0.4821], ["B", 0.763, 0.275, 0.25], ["O", 0.3013, 0.863, 0.7345], ["Hf", 0.1806, 0.2074, 0.5343], ["O", 0.3552, 0.527, 0.5204], ["O", 0.6536, 0.2914, 0.2348], ["Hf", 0.4854, 0.556, 0.3762], ["Hf", 0.4072, 0.2562, 0.7316], ["Hf", 0.056, 0.9371, 0.6842], ["B", 0.0466, 0.9336, 0.4768], ["B", 0.3325, 0.9933, 0.7339], ["O", 0.0685, 0.7186, 0.3825], ["O", 0.396, 0.2737, 0.2414], ["O", 0.9433, 0.1828, 0.3218], ["O", 0.2875, 0.7476, 0.386], ["O", 0.1863, 0.3257, 0.5919], ["O", 0.7089, 0.4403, 0.3668], ["O", 0.7713, 0.015, 0.7345], ["Hf", 0.4545, 0.1717, 0.6064], ["O", 0.4521, 0.1008, 0.751], ["O", 0.0995, 0.3555, 0.3842], ["O", 0.2762, 0.2476, 0.786], ["O", 0.6032, 0.1528, 0.5652], ["B", 0.8234, 0.4337, 0.3748], ["O", 0.8521, 0.1953, 0.436], ["Hf", 0.0436, 0.3894, 0.5667], ["O", 0.8545, 0.1748, 0.5798], ["O", 0.3662, 0.9574, 0.5927], ["O", 0.6035, 0.397, 0.7386], ["O", 0.3452, 0.9675, 0.5021], ["O", 0.6599, 0.9474, 0.597], ["O", 0.4158, 0.661, 0.4283], ["Hf", 0.9671, 0.6245, 0.4873], ["O", 0.7936, 0.9624, 0.3751], ["B", 0.755, 0.0466, 0.5641], ["O", 0.9451, 0.7619, 0.2491], ["Hf", 0.5342, 0.3534, 0.2919], ["B", 0.9467, 0.4762, 0.2921], ["O", 0.4906, 0.7364, 0.7989], ["Hf", 0.3013, 0.7013, 0.7008], ["O", 0.3775, 0.628, 0.3437], ["O", 0.0085, 0.0742, 0.8695], ["O", 0.5135, 0.9116, 0.2973], ["O", 0.5129, 0.9582, 0.4631], ["O", 0.5362, 0.2838, 0.4675], ["O", 0.0377, 0.2311, 0.7762], ["O", 0.7639, 0.5107, 0.5149], ["B", 0.3222, 0.6114, 0.5438], ["O", 0.2647, 0.1129, 0.5765], ["Hf", 0.6423, 0.1039, 0.7286], ["B", 0.7216, 0.385, 0.7399], ["Hf", 0.5051, 0.9603, 0.5418], ["Hf", 0.9552, 0.1475, 0.7063], ["O", 0.8378, 0.6646, 0.4417], ["O", 0.389, 0.4307, 0.7211], ["B", 0.0208, 0.2668, 0.3529], ["B", 0.1562, 0.69, 0.4043], ["Hf", 0.1753, 0.7946, 0.8267], ["O", 0.6431, 0.3543, 0.6189], ["O", 0.9988, 0.0556, 0.6533], ["O", 0.5119, 0.8234, 0.69], ["O", 0.6911, 0.823, 0.4528], ["O", 0.3182, 0.254, 0.484], ["Hf", 0.4315, 0.0044, 0.3432], ["B", 0.4027, 0.9797, 0.4554], ["O", 0.2489, 0.038, 0.7139], ["O", 0.7446, 0.1534, 0.2598], ["Hf", 0.7051, 0.0094, 0.4329], ["O", 0.3673, 0.009, 0.4129], ["O", 0.2567, 0.9177, 0.3056], ["O", 0.4819, 0.3276, 0.5485], ["O", 0.9241, 0.813, 0.3372], ["O", 0.3628, 0.6068, 0.6456], ["O", 0.1162, 0.6033, 0.4446], ["O", 0.9029, 0.4233, 0.34], ["B", 0.4447, 0.2862, 0.4988], ["O", 0.1669, 0.9592, 0.8168], ["O", 0.5691, 0.1351, 0.6642], ["O", 0.4353, 0.3907, 0.3437], ["O", 0.7997, 0.6112, 0.6241], ["O", 0.0514, 0.6497, 0.7853], ["O", 0.7015, 0.7693, 0.6721], ["Hf", 0.3303, 0.4119, 0.6476], ["Hf", 0.7501, 0.2547, 0.6217], ["O", 0.515, 0.1843, 0.3203], ["O", 0.6205, 0.0378, 0.3718], ["Hf", 0.8341, 0.8181, 0.4025], ["O", 0.3667, 0.8361, 0.8336], ["Hf", 0.6546, 0.5078, 0.5761], ["Hf", 0.7378, 0.6097, 0.701], ["O", 0.5322, 0.5309, 0.6303], ["O", 0.0646, 0.003, 0.5216], ["O", 0.4357, 0.7485, 0.5464], ["B", 0.4729, 0.8514, 0.8082], ["O", 0.8832, 0.3957, 0.2527], ["O", 0.7206, 0.2777, 0.7619], ["O", 0.7308, 0.875, 0.2707], ["O", 0.9269, 0.4348, 0.6116], ["O", 0.962, 0.4422, 0.5112], ["O", 0.6683, 0.6835, 0.3551], ["O", 0.0492, 0.6032, 0.2867], ["O", 0.9922, 0.9971, 0.7459], ["O", 0.9404, 0.7415, 0.6967], ["Hf", 0.1846, 0.9137, 0.5548], ["O", 0.6335, 0.6788, 0.5545], ["Hf", 0.2166, 0.3868, 0.7574], ["O", 0.1093, 0.7344, 0.8932], ["O", 0.2645, 0.5787, 0.7578], ["H", 0.4683, 0.8469, 0.2713], ["H", 0.5768, 0.2044, 0.2261], ["H", 0.9385, 0.7043, 0.2216], ["H", 0.3376, 0.2977, 0.224], ["H", 0.1524, 0.7648, 0.9249], ["H", 0.4018, 0.6549, 0.7938], ["H", 0.9895, 0.6064, 0.7581], ["H", 0.948, 0.1008, 0.8831]]}, "definitions": "The barrier for holes is the channel's valence edge less the insulator's, and that for electrons is the insulator's conduction edge less the channel's. By our own rule, the glass's valence edge passes over one filled level for every 20 anions, which in oxides usually puts it 0.2 to 0.7 eV under the highest, and with nitrogen can put it further. Its conduction edge passes over up to as many empty levels that are spread over fewer than ten atoms.", "run_times": ["r²SCAN and HSE06 on the channel in our DFT code, 2 runs (3 to 12 atoms): 24 to 45 s each on 16 vCPUs (AMD EPYC, Intel Xeon).", "melt, quench and vibrations of the glass with PET-MAD, 6 runs (114 atoms): 2,538 to 2,713 s each on 4 vCPUs (AMD EPYC).", "r²SCAN relaxation of the glass in our DFT code, 6 runs (114 atoms): 170 to 969 s each on 16 vCPUs (AMD EPYC, Intel Xeon).", "levels of the glass in our DFT code, once with HSE06 and twice with dielectric-dependent PBE0, 6 runs (114 atoms): 505 to 909 s each on 16 vCPUs (AMD EPYC, Intel Xeon).", "melt and quench of the film with PET-MAD, 16 runs (143 atoms): 2,099 to 2,759 s each on 4 vCPUs (AMD EPYC).", "relaxation of the sheet on the film with PET-MAD and D3, 16 runs (179 atoms): 391 to 828 s each on 4 vCPUs (AMD EPYC, Intel Xeon).", "r²SCAN+rVV10 relaxation of the stack in our DFT code, 16 runs (179 atoms): 109 to 521 s each on 16 vCPUs (AMD EPYC, Intel Xeon)."]}